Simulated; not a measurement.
{"formula": "HgSn2I4", "space_group": "R-3m", "property": "orbital make-up of the electronic states", "method": {"name": "r²SCAN+rVV10, with Löwdin's projections of the states", "program": "our DFT code", "known_error": "In our tests on 61 crystals, our DFT code and VASP agreed within 0.05 eV on a centre and 1 point on a share nine times in ten, but another choice of orbitals often changes a share by 10 to 60% of itself, and typically moves a centre by 0.1 eV, or by 0.3 for an early metal's d and 0.7 for a metal's p."}, "notes": ["Our DFT code projects the states on free atoms' orbitals, made orthogonal by Löwdin's method, and our own script averages over energy, so counts and shares are approximate.", "A shell's centre is the mean energy of the middle 80% of its filled states, over all its element's atoms, and its marks are the means around their 10% and 90% points. Its count includes its share of the bonds, so a formally empty shell has one too.", "Energies are from the valence-band top, and states are counted down to −17 eV. A shell may have gaps between its marks, so its centre is a mean and needn't be a level. Weight in a distant band can pull a mark far out, and the centre too.", "The shares of the highest filled and the lowest empty state are means over any states that are degenerate with them. Those within 0.3 eV can differ, since a flatter band nearby can outweigh that state.", "The rest of the states lies in shells that aren't named, such as most elements' outer s, or in no orbital, as between the atoms. Most metals' empty p shells aren't projected on, so their neighbours' counts and shares take in part of that weight.", "These states are calculated without spin–orbit coupling, which would split Hg 5d, I 5p and Sn 5p.", "The remaining notes are on the crystal's structure and ground state.", "The gap of a halide in r²SCAN+rVV10 is typically 25 to 35% too narrow, by our tests.", "With spin–orbit coupling a gap in r²SCAN+rVV10 is usually too narrow, so it needn't be nearer the real one than the gap without."], "structure": {"cell": {"a": 4.444, "c": 49.647}, "sites": [["Hg", "3a", 0, 0, 0], ["Sn", "6c", 0, 0, 0.4288], ["I", "6c", 0, 0, 0.1333], ["I", "6c", 0, 0, 0.2757]], "relaxed_in": "r²SCAN+rVV10", "starting_structure": "a calculated one from the Alexandria database"}, "values": {"filled_shells": {"Hg 5d": {"electrons_per_atom": 10.0, "centre_eV": -4.79, "lower_mark_eV": -4.9, "upper_mark_eV": -4.7}, "Sn 5s": {"electrons_per_atom": 2.0, "centre_eV": -5.76, "lower_mark_eV": -8.0, "upper_mark_eV": -0.7}, "Sn 5p": {"electrons_per_atom": 1.7, "centre_eV": null, "lower_mark_eV": null, "upper_mark_eV": -2.2}, "I 5p": {"electrons_per_atom": 5.2, "centre_eV": -2.52, "lower_mark_eV": -4.5, "upper_mark_eV": -0.9}}, "shares_within_0.3_eV_of_the_valence_band_top_percent": {"I 5p": 60, "Sn 5s": 20, "Sn 5p": 3, "the rest": 18}, "shares_within_0.3_eV_of_the_conduction_band_bottom_percent": {"Sn 5p": 76, "I 5p": 9, "the rest": 15}, "shares_of_the_highest_filled_state_percent": {"I 5p": 59, "Sn 5s": 20, "Sn 5p": 1, "the rest": 20}, "shares_of_the_lowest_empty_state_percent": {"Sn 5p": 80, "I 5p": 4, "the rest": 17}}, "ground_state": {"method": "r²SCAN+rVV10", "program": "our DFT code", "energy_above_hull_meV_per_atom": 55, "magnetic_order": "none"}, "notes_on_the_results": {"notes": ["Part of Sn 5p lies far down, among the s bands, which pull its lower mark down to −11.7 eV, and can pull its centre too, which comes out at −4.06 eV, so neither is given as a value."]}, "run_times": {"this_property": ["Our DFT code, r²SCAN+rVV10 single point with density of states (7 atoms, 7×7×7 k-mesh, 15×15×15 k-mesh for the density of states): 45 s on 16 vCPUs (Intel Xeon)."]}}